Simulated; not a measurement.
{"property": "XPS core-level shifts at a defect", "host": "wurtzite GaN", "formula": "GaN", "space_group": "P6_3mc", "defect": "an interstitial W", "symbol": "W_i(0)", "charge": 0, "series": ["Core-level shifts of the host's atoms around an interstitial guest in wurtzite GaN"], "method": "Every value is calculated by DFT, and not measured, in the plane-wave PAW program VASP 6.6.1. The cell has 156 sites, on a lattice from r²SCAN in our DFT code, with one mean-value k-point, a cutoff of 410 eV, a finer grid for the density than usual and the PAW files Ga_d_GW, N and W_sv. The start is the lowest state of this charge in an earlier search of many sites, shapes and spins, in r²SCAN and HSE06. Its relaxation is in the meta-GGA r²SCAN, as a closed shell. That state's bonds, charges and core levels are used to choose at most three atoms, within 5.5 Å of the defect. On that structure, r²SCAN, the screened hybrid HSE06 and the GGA PBEsol give each one's binding energy as the difference of two total energies (ΔSCF), without and with a whole core hole. Its electron leaves the cell, the valence electrons relax, and the atoms and the other core electrons are held. The hole has no spin, and there is no spin–orbit coupling. Such an energy holds a constant of the PAW file, so only its shift is given, from a reference in the same supercell. Our own code aligns each cell with the perfect one by its far atoms' core levels, and takes out the potential of a charged defect's images, as Kumagai and Oba's point charges (Phys. Rev. B 89, 195205) in the crystal's calculated static permittivity. Bader charges are from critic2, with the smooth valence density summed in the whole density's basins, so they can differ from all-electron ones. The warm-ups start from neutral atoms' density, which in a charged cell draws a harmless warning from VASP's mixer (BRMIX).", "definitions": "A positive shift is to a higher binding energy. It's that between two peaks of one sample, with one Fermi level, in the limit of few defects. A defect that moves the Fermi level also moves all the peaks together, which isn't counted. A charged defect's own potential is counted, with no screening by free carriers or by a nearby defect of the other sign. The initial-state part is from the Kohn–Sham core level in the ground state, and the screening part is the rest, which is negative where the electrons screen the hole better than at the reference. The final state is the one that an SCF with a closed shell reached, and there are no satellites, widths or intensities. Few atoms lie beside a dilute defect, so a shift doesn't show that its peak could be seen. A small v is a vacancy.", "lab_check": "This method missed its lab check, whose mark was a mean miss of 25%. On 36 shifts of a host's atom with one or two known bonds changed, r²SCAN's mean miss was 0.63 eV, or 56% of the measured shifts' mean size (59% in HSE06 and 52% in PBEsol). Of the 34 that were measured at 0.3 eV or more, it gave 33 the right sign and 1 almost no shift, but it gave the smaller shift of Si–H in silicon the wrong sign. All are lines of O, C, Si, Ge or As, so no metal's line was checked, and none was measured at a lone defect in a bulk crystal. They are of the same bond at a surface, at an interface or in a film, where its strain, screening and charge differ. Our shift was too large in 13 of the 14 where our defect was charged (mostly O–H), and too small in 15 of the 22 where it was neutral. On 6 shifts between two forms of a guest, mostly in heavily doped or implanted samples, r²SCAN's mean miss was 2.55 eV (89%), with every sign right. Most of that miss is from two shifts in SiO₂ between forms of opposite charge, which it made about 2.5 times too large.", "known_error": "In our tests in r²SCAN, a cell about twice as large moved 35 shifts at 16 charged defects by a mean 0.02 eV (1.5% of their mean size) and at most 0.08, and 12 shifts at 6 neutral ones by a mean 0.04 eV (6%) and at most 0.15, at a deep defect in silicon. A cutoff of 600 eV with harder PAW files for the light elements moved 20 shifts by a mean 0.01 eV (0.7%). Like atoms' core levels in the perfect cells differ by up to 0.04 eV, and mostly by under 0.01, so a shift of under 0.1 eV means little. Searching 47 defects again, with three times the random moves, found a state that was over 0.1 eV lower at 5 of their 154 stable charges (3%), all in oxides.", "notes": ["In the search for starts, the same atoms had a lower state as another defect, so this one is metastable.", "W's own line isn't given, as this defect is the reference for W's other forms in this crystal."], "lines": [{"line": "Ga 2p", "atom": "Ga6", "which": "the Ga whose bonds the defect changes most, or one of several such, which is on or near a site of its own, 2.3 Å from the nearest part of the defect", "neighbours_in_r²SCAN": "3 N at 1.90 to 2.43 Å and 1 W at 2.31 Å", "Bader_charge_in_r²SCAN_e": 1.1, "against": "the line of Ga in the perfect crystal", "shift_eV": {"r²SCAN": -0.5, "HSE06": -0.49, "PBEsol": -0.48}, "agreement_between_methods": "The three methods agree on the sign. They span 0.02 eV, or 4% of their mean size.", "parts_in_r²SCAN_eV": {"initial_state": -0.04, "screening": -0.46}, "alignment_and_images_included_in_r²SCAN_eV": 0.13, "reference_sites_in_r²SCAN": [{"neighbours": "4 N at 1.95 Å", "Bader_charge_e": 1.61}]}, {"line": "N 1s", "atom": "N2", "which": "the N whose bonds the defect changes most, or one of several such, which is on or near a site of its own, 1.8 Å from the nearest part of the defect", "neighbours_in_r²SCAN": "1 W at 1.81 Å and 2 Ga at 1.86 to 1.98 Å", "Bader_charge_in_r²SCAN_e": -1.44, "against": "the line of N in the perfect crystal", "note": "With the hole the far atoms feel only part of the charge that they do of a hole in the perfect crystal (71% in PBEsol). So some charge may have fallen towards that hole, or another final state may lie close by, and this shift is less sure.", "shift_eV": {"r²SCAN": -0.67, "HSE06": -0.65, "PBEsol": -0.57}, "agreement_between_methods": "The three methods agree on the sign. They span 0.10 eV, or 16% of their mean size.", "parts_in_r²SCAN_eV": {"initial_state": -0.41, "screening": -0.26}, "alignment_and_images_included_in_r²SCAN_eV": 0.13, "reference_sites_in_r²SCAN": [{"neighbours": "4 Ga at 1.95 Å", "Bader_charge_e": -1.61}]}, {"line": "N 1s", "atom": "N19", "which": "of the N at and around the defect, the one with the largest positive initial-state shift, which is on or near a site of its own, 4.2 Å from the nearest part of the defect", "neighbours_in_r²SCAN": "4 Ga at 1.95 to 1.96 Å", "Bader_charge_in_r²SCAN_e": -1.61, "against": "the line of N in the perfect crystal", "shift_eV": {"r²SCAN": 0.15, "HSE06": 0.15, "PBEsol": 0.14}, "agreement_between_methods": "The three methods agree on the sign. They span 0.01 eV, or 7% of their mean size.", "parts_in_r²SCAN_eV": {"initial_state": 0.21, "screening": -0.06}, "alignment_and_images_included_in_r²SCAN_eV": 0.13, "reference_sites_in_r²SCAN": [{"neighbours": "4 Ga at 1.95 Å", "Bader_charge_e": -1.61}]}], "structure_in_r²SCAN": {"shape": "One W lies between the sites, with 3 N at 1.81 to 2.25 Å and 3 Ga at 2.30 to 2.53 Å. Of the host's other atoms, these have drawn apart: Ga–N from 1.95 to 2.62 Å and Ga–N from 1.95 to 2.66 Å.", "largest_force_eV_per_Å": 0.03, "triplet_above_the_closed_shell_at_this_structure_and_k_point_eV": 0.53, "nearest_and_most_shifted_atoms": {"columns": "atom, x, y and z (Å from the defect's middle), Bader charge (e), and initial-state shift (eV; Ga 2p and N 1s) from its own site in the perfect crystal, or for one of the defect's own atoms from its reference", "rows": ["W1 0.000 0.000 0.000 +0.79 –", "N2 -1.567 -0.889 -0.176 -1.44 -0.41", "N3 0.701 2.110 0.117 -1.62 -0.16", "N4 2.190 -0.508 0.129 -1.62 -0.10", "Ga5 -1.458 1.377 1.136 +1.10 +0.02", "Ga6 0.502 -1.951 1.124 +1.10 -0.04", "Ga7 -1.200 -0.707 -2.114 +1.55 +0.04", "Ga8 2.248 1.266 0.911 +1.58 -0.05", "Ga9 0.476 2.058 -1.838 +1.58 +0.00", "Ga10 2.039 -0.651 -1.830 +1.58 +0.01", "N11 -1.188 1.222 -2.513 -1.60 -0.12", "N12 0.479 -1.664 -2.505 -1.60 -0.11", "N13 2.082 1.179 -2.487 -1.61 -0.13", "Ga14 -2.922 -1.694 0.806 +1.63 -0.04", "N15 -1.235 1.235 3.022 -1.60 -0.06", "N16 0.477 -1.711 3.015 -1.60 -0.08", "Ga17 -1.150 -0.686 3.415 +1.63 +0.16", "N18 2.055 1.163 2.834 -1.61 +0.14", "N19 -2.746 -1.600 2.747 -1.61 +0.21", "N20 3.768 2.149 0.183 -1.61 -0.17"]}, "primitive_cell_Å": ["3.1839 0.0000 0.0000", "-1.5920 2.7574 0.0000", "0.0000 0.0000 5.1846"], "supercell_matrix": [[3, -1, 1], [-2, -3, 2], [1, -2, -2]], "nearest_image_Å": 12.6}, "run_times": ["r²SCAN relaxation in VASP, with core levels and a triplet's single point (157 atoms): 1,458 s on 16 vCPUs (AMD EPYC).", "r²SCAN relaxation of the perfect cell in VASP, with core levels (156 atoms): 701 s on 16 vCPUs (AMD EPYC).", "r²SCAN single point in VASP, and its Bader charges in critic2, 2 runs (156 to 157 atoms): 605 to 661 s each on 16 vCPUs (AMD EPYC).", "r²SCAN single points without a core hole and with each, in VASP, from a semilocal warm-up, 3 runs (156 to 157 atoms): 970 to 1,657 s each on 16 vCPUs (AMD EPYC).", "HSE06 single point without a core hole, in VASP, from a semilocal warm-up, 2 runs (156 to 157 atoms): 3,015 to 3,562 s each on 16 vCPUs (AMD EPYC).", "HSE06 single point with a core hole, in VASP, from a semilocal warm-up, 5 runs (156 to 157 atoms): 1,786 to 2,644 s each on 16 vCPUs (AMD EPYC, Intel Xeon).", "PBEsol single points without a core hole and with each, in VASP, from a semilocal warm-up, 3 runs (156 to 157 atoms): 486 to 1,065 s each on 16 vCPUs (AMD EPYC).", "PBEsol single point without a core hole, in VASP, from a semilocal warm-up (156 atoms): 181 s on 16 vCPUs (Intel Xeon)."]}